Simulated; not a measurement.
{"series": "Permittivity and gap: perovskite BaTiO₃ with 1 Sc for Ti in 8 formula units, made neutral, in the lowest arrangement found, stress-free", "what_changes": "what makes it neutral", "about": "These values are gathered from the members' own records, and the series may have further members that aren't given here. A pair of members is compared in the methods that have both. The methods disagree on it if two put it in opposite orders, each by more than any stated margin, and it's otherwise too close to tell if one is within that margin. Signs are counted likewise. A percentage is null where the mean size is within the margin. Agreement between methods doesn't show that they're right.", "quantities": [{"quantity": "1000 over the mean static permittivity", "methods_and_checks": ["DFT in VASP at 0 K, in small ordered cells, from structures that the learned potential PET-MAD proposed. Each functional has its own relaxations. A ferroelectric cell's permittivity is that of one frozen domain. So a dopant or strain that makes it more polar can lower it here, and yet raise it at room temperature, by bringing the Curie point nearer. No such permittivity has a check against measurements. Of the checks against measurements that bear on such cells, r²SCAN+rVV10 passed 2 and missed 3, as the members' records say. It missed the check of changes with doping and alloying. A doped cell is one arrangement in one shape of cell, either of which can decide the sign of a change."], "members": [{"member": "1 F for O", "note": "By formal charges, its ions' shifts give a polarisation in µC/cm² of 21.3 in r²SCAN+rVV10, 21.3 in PBEsol and 17.4 in the LDA. Its own record lists a doubt.", "r²SCAN+rVV10": 23.1, "PBEsol": 20.4, "LDA": 13.7}, {"member": "1 Nb for Ti", "note": "As the cell repeats, its added Nb and Sc atoms form endless rows of sites under 4 Å apart. By formal charges, its ions' shifts give a polarisation in µC/cm² of 19.3 in r²SCAN+rVV10, 19.2 in PBEsol and 15.9 in the LDA. Its own record lists a doubt.", "r²SCAN+rVV10": 16.8, "PBEsol": 15.2, "LDA": 13.0}, {"member": "1 Ta for Ti", "note": "As the cell repeats, its added Ta and Sc atoms form endless rows of sites under 4 Å apart. By formal charges, its ions' shifts give a polarisation in µC/cm² of 18.5 in r²SCAN+rVV10, 18.7 in PBEsol and 15.7 in the LDA. Its own record lists a doubt.", "r²SCAN+rVV10": 19.2, "PBEsol": 17.6, "LDA": 14.7}, {"member": "1 interstitial H", "note": "By formal charges, its ions' shifts give a polarisation in µC/cm² of 17.1 in r²SCAN+rVV10, 16.9 in PBEsol and 14.1 in the LDA. Its own record lists a doubt.", "r²SCAN+rVV10": 22.7, "PBEsol": 19.2, "LDA": 12.6}], "agreement": {"margin": 0.4, "all methods": {"on_each_member's_sign": {"agree": 4, "disagree": 0}, "on_each_pair's_order": {"agree": 2, "disagree": 2, "too_close_to_tell": 2}}, "PBEsol against r²SCAN+rVV10": {"on_each_member's_sign": {"agree": 4, "disagree": 0}, "on_each_pair's_order": {"agree": 5, "disagree": 0, "too_close_to_tell": 1}, "mean_difference": -2.35, "mean_absolute_difference_as_percent_of_the_mean_size": 11.5, "mean_absolute_difference_in_changes_between_members_as_percent_of_their_mean_size": 30.4}, "LDA against r²SCAN+rVV10": {"on_each_member's_sign": {"agree": 4, "disagree": 0}, "on_each_pair's_order": {"agree": 2, "disagree": 2, "too_close_to_tell": 2}, "mean_difference": -6.95, "mean_absolute_difference_as_percent_of_the_mean_size": 34.0, "mean_absolute_difference_in_changes_between_members_as_percent_of_their_mean_size": 106.2}}}, {"quantity": "the permittivity between fields of ±1 MV/cm along the most polarisable axis", "methods_and_checks": ["DFT in VASP at 0 K, in small ordered cells, from structures that the learned potential PET-MAD proposed. Each functional has its own relaxations. Of the checks against measurements that bear on such cells, r²SCAN+rVV10 passed none and missed 1, as the members' records say. A doped cell is one arrangement in one shape of cell, either of which can decide the sign of a change."], "members": [{"member": "1 F for O", "note": "The field switches it in every functional. Its own record lists a doubt.", "r²SCAN+rVV10": 217.0, "PBEsol": 218.0, "LDA": 197.0}, {"member": "1 Nb for Ti", "note": "As the cell repeats, its added Nb and Sc atoms form endless rows of sites under 4 Å apart. The field switches it in every functional. Its own record lists a doubt.", "r²SCAN+rVV10": 141.0, "PBEsol": 146.0, "LDA": 189.0}, {"member": "1 Ta for Ti", "note": "As the cell repeats, its added Ta and Sc atoms form endless rows of sites under 4 Å apart. The field switches it in every functional. Its own record lists a doubt.", "r²SCAN+rVV10": 119.0, "PBEsol": 124.0, "LDA": 175.0}, {"member": "1 interstitial H", "note": "The field switches it in every functional. Its own record lists a doubt.", "r²SCAN+rVV10": 97.4, "PBEsol": 143.0, "LDA": 180.0}], "agreement": {"margin": 5.9, "all methods": {"on_each_member's_sign": {"agree": 4, "disagree": 0}, "on_each_pair's_order": {"agree": 4, "disagree": 1, "too_close_to_tell": 1}}, "PBEsol against r²SCAN+rVV10": {"on_each_member's_sign": {"agree": 4, "disagree": 0}, "on_each_pair's_order": {"agree": 4, "disagree": 1, "too_close_to_tell": 1}, "mean_difference": 14.1, "mean_absolute_difference_as_percent_of_the_mean_size": 9.9, "mean_absolute_difference_in_changes_between_members_as_percent_of_their_mean_size": 35.1}, "LDA against r²SCAN+rVV10": {"on_each_member's_sign": {"agree": 4, "disagree": 0}, "on_each_pair's_order": {"agree": 5, "disagree": 0, "too_close_to_tell": 1}, "mean_difference": 41.6, "mean_absolute_difference_as_percent_of_the_mean_size": 36.0, "mean_absolute_difference_in_changes_between_members_as_percent_of_their_mean_size": 82.9}}}, {"quantity": "the gap, in eV", "methods_and_checks": ["DFT in VASP at 0 K, in small ordered cells, from structures that the learned potential PET-MAD proposed. Each functional has its own relaxations, but for the hybrids and any G₀W₀, which are on the r²SCAN+rVV10 structures. Of the checks against measurements that bear on such cells, HSE06 passed 1 and missed none, as the members' records say. A doped cell is one arrangement in one shape of cell, either of which can decide the sign of a change."], "members": [{"member": "1 F for O", "note": "Its own record lists a doubt.", "r²SCAN+rVV10": 2.58, "PBEsol": 2.17, "LDA": 2.0, "HSE06": 3.71, "dielectric-dependent hybrid": 3.81}, {"member": "1 Nb for Ti", "note": "As the cell repeats, its added Nb and Sc atoms form endless rows of sites under 4 Å apart. Its own record lists a doubt.", "r²SCAN+rVV10": 2.38, "PBEsol": 1.99, "LDA": 1.85, "HSE06": 3.46, "dielectric-dependent hybrid": 3.54}, {"member": "1 Ta for Ti", "note": "As the cell repeats, its added Ta and Sc atoms form endless rows of sites under 4 Å apart. Its own record lists a doubt.", "r²SCAN+rVV10": 2.45, "PBEsol": 2.06, "LDA": 1.95, "HSE06": 3.56, "dielectric-dependent hybrid": 3.65}, {"member": "1 interstitial H", "note": "Its own record lists a doubt.", "r²SCAN+rVV10": 2.69, "PBEsol": 2.27, "LDA": 2.1, "HSE06": 3.82, "dielectric-dependent hybrid": 3.92}], "agreement": {"margin": 0.02, "all methods": {"on_each_member's_sign": {"agree": 4, "disagree": 0}, "on_each_pair's_order": {"agree": 6, "disagree": 0}}, "PBEsol against r²SCAN+rVV10": {"on_each_member's_sign": {"agree": 4, "disagree": 0}, "on_each_pair's_order": {"agree": 6, "disagree": 0}, "mean_difference": -0.403, "mean_absolute_difference_as_percent_of_the_mean_size": 15.9, "mean_absolute_difference_in_changes_between_members_as_percent_of_their_mean_size": 10.4}, "LDA against r²SCAN+rVV10": {"on_each_member's_sign": {"agree": 4, "disagree": 0}, "on_each_pair's_order": {"agree": 6, "disagree": 0}, "mean_difference": -0.55, "mean_absolute_difference_as_percent_of_the_mean_size": 21.8, "mean_absolute_difference_in_changes_between_members_as_percent_of_their_mean_size": 30.2}, "HSE06 against r²SCAN+rVV10": {"on_each_member's_sign": {"agree": 4, "disagree": 0}, "on_each_pair's_order": {"agree": 6, "disagree": 0}, "mean_difference": 1.11, "mean_absolute_difference_as_percent_of_the_mean_size": 44.1, "mean_absolute_difference_in_changes_between_members_as_percent_of_their_mean_size": 16.0}, "dielectric-dependent hybrid against r²SCAN+rVV10": {"on_each_member's_sign": {"agree": 4, "disagree": 0}, "on_each_pair's_order": {"agree": 6, "disagree": 0}, "mean_difference": 1.21, "mean_absolute_difference_as_percent_of_the_mean_size": 47.7, "mean_absolute_difference_in_changes_between_members_as_percent_of_their_mean_size": 22.6}}}]}